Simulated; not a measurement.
{"formula": "KYCu2Sb2", "space_group": "P-3m1", "property": "electric field gradients and quadrupole couplings", "method": {"name": "r²SCAN+rVV10", "program": "our DFT code", "known_error": "In our tests on 74 crystals, 83 quadrupole couplings of various elements lay typically 10% from the measured ones, and within 25% four times in five, though small ones can be far off."}, "notes": ["The gradients are for atoms at rest. Vzz is the tensor's principal value of largest size. A coupling is the size of eQVzz/h, for the isotope's tabulated quadrupole moment Q (Stone, IAEA, INDC(NDS)-0833, 2021).", "Spin–orbit coupling is left out, which can move the gradients at and beside Sb. In our tests it moved some heavy elements' by next to nothing, and Bi's in Bi₂Se₃ by over half."], "caution": "Some of these results are doubtful; see the notes after them.", "values": {"sites": {"K": {"Vzz_1e21_V_per_m2": -0.98, "asymmetry": 0.0, "isotope": "39K", "quadrupole_coupling_size_MHz": 1.43, "highest_NQR_line_MHz": 0.716}, "Y": {"Vzz_1e21_V_per_m2": 0.26, "asymmetry": 0.0}, "Cu": {"Vzz_1e21_V_per_m2": 5.92, "asymmetry": 0.0, "Vzz_axis": "along c", "isotope": "63Cu", "quadrupole_coupling_size_MHz": 31.5, "highest_NQR_line_MHz": 15.7}, "Sb": {"Vzz_1e21_V_per_m2": -8.14, "asymmetry": 0.0, "isotope": "121Sb", "quadrupole_coupling_size_MHz": 107, "highest_NQR_line_MHz": 32.0}}}, "structure": {"cell": {"a": 4.397, "c": 9.001}, "sites": [["K", "1a", 0, 0, 0], ["Y", "1b", 0, 0, 0.5], ["Cu", "2d", "1/3", "2/3", 0.308], ["Sb", "2d", "1/3", "2/3", 0.7185]], "relaxed_in": "r²SCAN+rVV10", "starting_structure": "a calculated one from the Alexandria database"}, "ground_state": {"method": "r²SCAN+rVV10", "program": "our DFT code", "energy_above_hull_meV_per_atom": 3, "magnetic_order": "none"}, "repeats": [{"of": "a calculation of field gradients", "report": ["Electric field gradients at Cu, by VASP in r²SCAN+rVV10, for the crystal at rest. Vzz is the tensor's principal value of largest size, in 10²¹ V/m², and η its asymmetry. C_Q is the size of eQVzz/h, for ⁶³Cu, which has spin 3/2 and Q = −220 mb. Every atom is held where it was in our DFT code's calculation of the field gradients.", "Cu: Vzz = +6.13 along c and η = 0, so ⁶³Cu has C_Q = 32.6 MHz and its NQR line at 16.3 MHz.", "Vzz at other sites: K −0.95, Y +0.22, Sb −7.92.", "Spin–orbit coupling is left out, which can move the gradients at and beside Sb.", "In our tests in r²SCAN, gradients of over 10²¹ V/m² differed between the two codes by 2.5% in the median, and by 14% or more at one site in ten.", "The number of sites follows from the structure, which the repeat holds, so it isn't checked."]}], "notes_on_the_results": {"notes": ["By Löwdin's projections, Cu's d orbitals hold 9.78 electrons, and dxy + dx²−y² − (dxz + dyz)/2 − dz² is −0.06, with z along the axis of Vzz. These counts move charge from anions to cations, so they compare only between sites with like neighbours, and to about 0.03 electron. A positive imbalance makes Vzz more positive, but uneven p orbitals, which aren't counted, often outweigh it.", "At K, Y and Sb, a coarser mesh of k-points may change the gradient by up to a quarter, or by 0.04 × 10²¹ V/m² where it is small."]}, "run_times": {"this_property": ["Our DFT code, r²SCAN+rVV10 single point with electric field gradients, 2 runs (6 atoms): 9 s (1,575 k-points) and 16 s (3,087 k-points) on 16 vCPUs (Intel Xeon).", "Our DFT code, r²SCAN+rVV10 single point (6 atoms, 726 k-points): 34 s on 4 vCPUs (Intel Xeon).", "Together these used 8.9 vCPU-minutes."]}}